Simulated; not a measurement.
{"formula": "In(O2)F4", "space_group": "C2/m", "property": "phonon spectrum", "method": {"name": "harmonic phonons by finite displacements in r²SCAN+rVV10", "program": "Our DFT code for the forces and phonopy 4.13 for the interpolation, with our own scripts for the force constants and sums", "known_error": "In our tests of r²SCAN, 11 of 136 crystals with a measured structure had an imaginary mode, and in 7 crystals whose lowest mode was at 20i to 73i cm⁻¹, VASP's lay within 9 cm⁻¹ of it."}, "notes": ["The force constants are from frozen waves at 6 distinct wavevectors, on a superlattice that is at least 7 Å across.", "The LO–TO splitting is from Born charges and ε∞ found by perturbation theory in our DFT code with PBEsol, on the crystal as relaxed in PBEsol, so the longitudinal modes and the highest frequency are less sure than the rest.", "The zone's boundary is listed only where a wave doubles the cell.", "The dispersion's lines are in the reciprocal axes of the conventional cell, and run from Γ up to the wave that doubles the primitive cell. A point with * is interpolated, which is least sure for the lowest branches, and can make a real mode imaginary. At ζ = 0 the longitudinal modes have their shift for that direction. On a superlattice under 10 Å across, a low mode with * can be off by half or more, as one was in our test of HfVGe.", "A negative frequency is an imaginary one.", "Wavevectors q are in the reciprocal axes of the conventional cell.", "The remaining notes are on the crystal's structure and ground state.", "r²SCAN+rVV10 can choose the wrong magnetic order, or give one to a crystal that really has none."], "caution": "Some of these results are doubtful; see the notes after them.", "structure": {"cell": {"a": 5.19, "b": 5.147, "c": 6.325, "beta": 96.58}, "sites": [["In", "2a", 0, 0, 0], ["O", "4h", 0, 0.3892, 0.5], ["F", "8j", 0.2184, 0.252, 0.8072]], "relaxed_in": "r²SCAN+rVV10", "starting_structure": "a calculated one from the Alexandria database"}, "values": {"has_imaginary_modes": true, "most_imaginary_frequency_cm-1": -83, "most_imaginary_at": "q = (1, 0, 0)", "highest_frequency_cm-1": 1795, "optical_frequencies_at_gamma_cm-1": [96, 104, 125, 125, 135, 191, 207, 217, 219, 298, 336, 346, 370, 377, 394, 396, 439, 1794], "frequencies_at_zone_boundary_cm-1": {"q = (1, 0, 0)": [-83, 81, 96, 116, 126, 137, 152, 153, 156, 209, 212, 233, 248, 320, 352, 367, 398, 399, 434, 484, 1786], "q = (1, 0, 1/2)": [-81, 66, 105, 123, 137, 142, 148, 159, 172, 186, 194, 196, 204, 319, 342, 381, 405, 413, 434, 484, 1789], "q = (1/2, 1/2, 1/2)": [30, 96, 110, 137, 150, 169, 202, 213, 223, 246, 248, 264, 286, 300, 343, 368, 369, 381, 401, 434, 1790], "q = (0, 0, 1/2)": [44, 44, 75, 76, 112, 113, 146, 167, 185, 217, 217, 263, 346, 346, 352, 369, 382, 400, 406, 464, 1795], "q = (1/2, 1/2, 0)": [79, 98, 105, 146, 160, 164, 184, 201, 230, 231, 239, 254, 304, 308, 335, 361, 367, 388, 413, 436, 1789]}, "dispersion_cm-1": {"(ζ, 0, 0)": {"ζ = 0": [0, 0, 0, 96, 110, 125, 125, 135, 191, 216, 219, 296, 320, 336, 346, 370, 377, 394, 436, 439, 1794], "ζ = 1/4*": [38, 43, 92, 98, 113, 115, 145, 182, 185, 212, 216, 286, 318, 326, 355, 358, 369, 388, 430, 445, 1793], "ζ = 1/2*": [66, 79, 85, 124, 125, 155, 167, 173, 196, 216, 250, 257, 269, 297, 339, 367, 382, 391, 419, 459, 1790], "ζ = 3/4*": [-41, 94, 115, 121, 126, 149, 158, 162, 178, 207, 228, 233, 243, 306, 350, 367, 396, 404, 418, 476, 1787], "ζ = 1": [-83, 81, 96, 116, 126, 137, 152, 153, 156, 209, 212, 233, 248, 320, 352, 367, 398, 399, 434, 484, 1786]}, "(0, ζ, 0)": {"ζ = 0": [0, 0, 0, 104, 111, 125, 125, 135, 191, 207, 217, 298, 305, 336, 346, 370, 377, 396, 426, 439, 1794], "ζ = 1/4*": [-23, 45, 89, 114, 121, 134, 141, 170, 191, 205, 220, 278, 315, 328, 348, 361, 382, 394, 429, 442, 1792], "ζ = 1/2*": [32, 74, 113, 118, 136, 151, 163, 178, 192, 220, 243, 269, 271, 312, 335, 368, 396, 399, 417, 463, 1789], "ζ = 3/4*": [35, 80, 91, 112, 128, 148, 163, 184, 197, 200, 225, 232, 243, 309, 348, 371, 398, 404, 423, 479, 1786], "ζ = 1": [-83, 81, 96, 116, 126, 137, 152, 153, 156, 209, 212, 233, 248, 320, 352, 367, 398, 399, 434, 484, 1786]}, "(0, 0, ζ)": {"ζ = 0": [0, 0, 0, 96, 112, 125, 125, 135, 191, 209, 219, 292, 336, 346, 370, 377, 386, 394, 413, 439, 1794], "ζ = 1/8*": [14, 14, 38, 98, 106, 109, 139, 140, 190, 210, 218, 289, 336, 346, 368, 375, 385, 395, 411, 444, 1794], "ζ = 1/4*": [27, 27, 70, 93, 97, 104, 145, 153, 189, 211, 218, 280, 339, 346, 363, 372, 383, 397, 408, 454, 1795], "ζ = 3/8*": [38, 39, 79, 81, 103, 109, 146, 163, 186, 215, 217, 268, 342, 346, 356, 370, 383, 399, 406, 461, 1795], "ζ = 1/2": [44, 44, 75, 76, 112, 113, 146, 167, 185, 217, 217, 263, 346, 346, 352, 369, 382, 400, 406, 464, 1795]}}, "density_of_states": {"bin_width_cm-1": 100, "percent_of_modes": [10, 30, 21, 22, 12, 0, 0, 0, 0, 0, 0, 0, 0, 0, 0, 0, 0, 5], "percent_imaginary": 0.7}, "mean_frequency_cm-1": null, "zero_point_energy_meV_per_atom": null, "vibrational_entropy_J_per_K_mol_atoms": null, "isochoric_heat_capacity_J_per_K_mol_atoms": null}, "ground_state": {"method": "r²SCAN+rVV10", "program": "our DFT code", "energy_above_hull_meV_per_atom": 38, "magnetic_order": "antiferromagnetic"}, "notes_on_the_results": {"notes": ["There are imaginary modes at 2 of the 6 wavevectors that were calculated. The lowest calculated mode is 83i cm⁻¹ at the zone-boundary point q = (1, 0, 0). It has 93% of its kinetic energy on F. F moves furthest. So the crystal would distort at 0 K, unless zero-point motion prevents it. Heat can make such a structure stable, which harmonic phonons can't show.", "The optical frequencies at Γ are without the shift of the longitudinal modes, which takes none above the highest.", "The sums over the modes don't count as values, since they need every mode to be real. With every imaginary mode, which is 0.7% of all, taken as a real one of the same size, the sums over the zone give a mean frequency of 316 cm⁻¹, a zero-point energy of 58.7 meV per atom, and at 298 K an entropy of 25.4 and a heat capacity of 20.8 J/(K·mol of atoms). The lowest gap in the spectrum runs from 484 to 1786 cm⁻¹.", "The forces are those of its calculated antiferromagnetic order at 0 K.", "The remaining notes are on the crystal's structure and ground state.", "The crystal's relaxation began in space group P-1 with 7 atoms in the primitive cell, and ended within 0.03 Å of the higher symmetry of space group C2/m.", "Where a spin is spread over several atoms, as here, the gap in r²SCAN+rVV10 was typically about half of HSE06's in our tests."]}, "run_times": {"this_property": ["Our DFT code, r²SCAN+rVV10 single point, 58 runs (spin-polarised): from 5 s (14 atoms, 120 k-points) to 28 s (28 atoms, 60 k-points) on 16 vCPUs, summing to 10 min.", "Our DFT code, PBEsol single point (14 atoms, 60 k-points, spin-polarised): 15 s on 4 vCPUs (Intel Xeon).", "Our DFT code, PBEsol relaxation, 2 runs (14 atoms, spin-polarised): 7 s (120 k-points, 9 steps) and 8 s (210 k-points, 2 steps) on 16 vCPUs (AMD EPYC).", "Our DFT code, PBEsol single point with band energies, 2 runs (14 atoms, 210 k-points, spin-polarised): 5 s (bands at 30 k-points) and 9 s (bands at 219 k-points) on 16 vCPUs (AMD EPYC).", "Our DFT code, PBEsol DFPT permittivity and Born charges with their ground state (14 atoms, 120 k-points, further k-points of its own for the field's response, spin-polarised): 33 s on 16 vCPUs (AMD EPYC).", "phonopy, phonon spectrum and thermal properties from given force constants (7 atoms): 2 s on 4 vCPUs (Intel Xeon).", "phonopy, phonon density of states from given force constants (7 atoms): 2 s on 4 vCPUs (Intel Xeon).", "phonopy, phonon dispersion from given force constants (7 atoms): 1 s on 4 vCPUs (Intel Xeon).", "Together these used 3.0 vCPU-hours."]}}